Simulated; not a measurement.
{"formula": "InAs", "space_group": "F-43m", "property": "point defect", "of": {"defect": "interstitial Ti"}, "method": {"name": "DD-RSH-CAM supercell at one k-point, with the atoms relaxed from where r²SCAN+rVV10 left them after a search in PBEsol, and corrected for its size", "program": "VASP 6.6.1, with our DFT code for the band gap and the permittivities, and pydefect 0.10.1 for the correction", "known_error": "Only four levels of V to Ni in semiconductors were checked, which were 0.5 eV from measured ones on average and up to 1.2; those tests had no relaxation in the hybrid. This method failed a later check on impurities of many sorts, though it would have passed without the cases in Ge. It missed 6 of 24 measured levels, and we allowed at most a fifth. With each missed one put at a band edge, it was off by 19% of the gap on average, and a guess of mid-gap by 28%. That leaves out 82 more, which it hadn't settled or hadn't been run for. Of the 17 in hosts other than Ge it missed 3, and was off by 14%, against that guess's 25%."}, "notes": ["Those differ slightly, which adds to the error of any difference between the runs, and can by itself fail a check.", "Charges from +4 to −4 were calculated, in a supercell of 54 atoms whose images lie 12.9 Å apart. There, at one mean-value k-point, away from Γ, VASP relaxed 29 defect structures with PBEsol, and then, with r²SCAN+rVV10, the best at each charge that the defect held. A relaxation stops, often at its first step in the second functional, once it is predicted to gain under 4 meV more in the first or 8 meV in the second, and that gain is counted. One that runs out of steps may have up to 50 meV left. The size correction (after Kumagai and Oba) uses a static permittivity of 14.9, from our DFT code's perturbation theory with r²SCAN. That functional gives this crystal a direct gap of only 0.15 eV, so the permittivity is a rough one, from a coarse k-mesh that avoids the points of high symmetry.", "Each charge's spin was chosen at a k-point that splits degenerate levels, and in PBEsol unless another came close there, so a higher one may be the true one. Only its likeliest places were calculated, so a lower one may have been missed. Only the nearest neighbours are listed, so longer bonds may be left out."], "caution": "Some of these results are doubtful; see the notes after them.", "values": {}, "structure": {"cell": {"a": 6.082}, "sites": [["In", "4a", 0, 0, 0], ["As", "4c", 0.25, 0.25, 0.25]], "relaxed_in": "r²SCAN+rVV10", "starting_structure": "a measured one from the Crystallography Open Database"}, "ground_state": {"method": "r²SCAN+rVV10", "program": "our DFT code", "energy_above_hull_meV_per_atom": 0, "magnetic_order": "none"}, "notes_on_the_results": {"notes": ["The defect's levels aren't settled, since at a charge of −4 the whole cell rearranged. Started from the same rearrangement, the perfect supercell gains nothing that matters in PBEsol, so the rearrangement is the defect's own, and reaches too far for this cell. The study goes on without counting those runs of the defect, so none of the numbers below is settled. That leaves no calculated state at a charge of −4, though one there may be stable. It may lie far lower, so any formation energy below may be far too high, and any charge beyond those that were calculated is a guess.", "VASP then relaxed the perfect cell and ten of the defect's structures in DD-RSH-CAM, on the same lattice but without dispersion forces. The perfect cell's atoms hardly moved. The valence-band top is the perfect cell's highest level, moved by r²SCAN's step from its k-point to the true top, and the gap of 0.5 eV is DD-RSH-CAM's by our DFT code. DD-RSH-CAM's share of exact exchange falls from 100% at short range to 7% at long range, which is the inverse of the crystal's electronic permittivity, and is half way between at 0.4 Å.", "As the Fermi level rises through the gap, the defect's charge goes from +3 to +2, then +1, then 0. (+3/+2) lies 0.15 eV above the valence-band top and 0.32 eV below the conduction-band bottom. (+2/+1) isn't settled: at a charge of +1, a further electron may well be held like the one before it, but this method can't show by how much. (+1/0) isn't settled: at a charge of +1, a further electron may well be held like the one before it, but this method can't show by how much. It isn't known whether the defect can turn negative.", "Counting from the valence-band top, the study from r²SCAN+rVV10's energies, in HSE06's gap of 0.4 eV, has (+3/+2) at 0.34 eV; (+2/+1) not settled; (+1/0) not settled. That puts (+3/+2) 0.08 eV below HSE06's conduction-band bottom.", "At a charge of +3, with one unpaired electron and 84% of the atoms' spin on one Ti, it has 4 As at 2.58 Å. At a charge of +2, with two unpaired electrons and 93% of the atoms' spin on one Ti, it has 4 As at 2.61 to 2.67 Å and 4 In at 3.17 Å.", "The defect's own relaxation in DD-RSH-CAM gained 0.03 eV at +4, 0.01 eV at +3, 0.04 eV at +2, 0.02 eV at +1, 0.01 eV at 0, 0.16 eV at −1, 0.02 eV at −2 and 0.10 eV at −3.", "At a charge of −2 and −4 at least one starting structure didn't settle, or rearranged the whole cell, and is left out. Where Ti has a partly filled d or f shell, its levels are less sure, since its starting structures and spins come from semilocal functionals, and a hybrid too can misplace such a shell. That near the valence-band top, and at so high a charge, (+3/+2) may not lie in the gap at all, given the error of the correction for the cell's size.", "These further numbers aren't settled. A state at a charge of −4 isn't counted, since the whole cell rearranged before the hybrid's own relaxation. If it is counted, then by DD-RSH-CAM's own states, at +4, +3, +2, +1, 0, −1, −2, −3 and −4, (+2/+1) lies 0.93 eV inside the conduction band, (+1/0) lies 1.79 eV inside the conduction band and the uncounted state at a charge of −4 misses being stable by 9.03 eV.", "No functional gave this defect settled charges or levels, so there are none to compare.", "Across a series of dopants between the atoms in this crystal, r²SCAN+rVV10 and HSE06 only partly agree on the trend of the levels that both give as values. Among 6 dopants, 15 pairs of those levels have the same charges and lie at least 5% of the gap apart in some functional, and both put 11 of these pairs in the same order. That leaves out any level that one of them doesn't settle, on which they may agree less. On whether a dopant can turn positive, negative, both or neither anywhere in the gap, they agree for 11 of the 11 whose stable charges both give. DD-RSH-CAM has too few of those levels to be compared.", "The remaining notes are on the crystal's structure and ground state.", "In r²SCAN+rVV10, a gap as narrow as this crystal's is often half the real one, or less."]}, "run_times": {"this_property": ["Our DFT code, r²SCAN DFPT permittivity and Born charges with their ground state (2 atoms, 9×9×9 k-mesh, 14×14×14 k-mesh for the density and further k-points of its own for the field's response): 18 s on 4 vCPUs (Intel Xeon).", "Our DFT code, RPA@r²SCAN dielectric matrix at one q-point with its ground state (2 atoms, 2×2×2 k-mesh, 505 empty bands, 150 eV screening cutoff): 3 s on 4 vCPUs (Intel Xeon).", "Our DFT code, DD-RSH-CAM single point (2 atoms, 7×7×7 k-mesh): 9 s on 16 vCPUs (Intel Xeon).", "Our DFT code, DD-RSH-CAM's screened stand-in single point with band energies, 2 runs (2 atoms, 7×7×7 k-mesh): 13 s (bands at 1 k-point) and 17 s (bands at 2 k-points) on 16 vCPUs (Intel Xeon).", "Our DFT code, r²SCAN single point, 2 runs (2 atoms): 2 s (6×6×6 k-mesh) and 6 s (9×9×9 k-mesh) on 4 vCPUs (AMD EPYC 9R45).", "Our DFT code, r²SCAN single point with band energies, 4 runs (2 atoms, 7×7×7 k-mesh): from 3 s (bands at 2 k-points) to 5 s (bands at 4 k-points) on 4 vCPUs, summing to 16 s.", "Our DFT code, HSE06 single point with band energies, 2 runs (2 atoms, 7×7×7 k-mesh): 5 s (bands at 1 k-point) and 17 s (bands at 2 k-points) on 16 vCPUs (AMD EPYC).", "Our DFT code, r²SCAN DFPT permittivity and Born charges with their ground state (2 atoms, 5×5×5 k-mesh): 16 s on 4 vCPUs (Intel Xeon Platinum 8488C).", "Our DFT code, r²SCAN DFPT Γ-point phonons with their ground state (2 atoms, 5×5×5 k-mesh): 31 s on 4 vCPUs (Intel Xeon Platinum 8259CL).", "pydefect, finite-size charge corrections, 44 runs: 2 to 4 s each on 4 vCPUs, summing to 1.7 min.", "Its runs, timed or not, include those on the perfect crystal, and the semilocal search for the defect's structures."]}}